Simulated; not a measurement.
{"material": "amorphous SiO₂/largely crystalline HfO₂ with an oxide layer of 50% Dy and 50% Mg", "family": "dipole layers between amorphous silica and largely crystalline hafnia", "design": {"dopant": "Mg", "codopant": "Dy", "share": 50}, "added_cations_1e14_per_cm2": {"Dy": 3.63, "Mg": 3.63}, "method": "Learned potentials made this structure. NEP89 quenched the two films, and PET-MAD relaxed them, and then, with every mass set to 25 u, melted the middle of the stack at 5000 K, held it at 3200 K for 4.5 ps, cooled it to 1400 K in 9 ps and then to 100 K, and relaxed it. r²SCAN in our DFT code at 500 eV (PAW, Γ point, dipole correction) then relaxed it for up to 12 steps, towards 0.12 eV/Å. Atoms tagged 0 stayed where the potentials put them, and those tagged 2 moved as one body. The undoped stacks' and crystalline oxides' values were calculated beforehand in our DFT code, with the same PAW files. A threshold shift is the vacuum step of a blank, which is the same stack with a layer of HfO₂, less this stack's. The learned potential is poor for open 4f shells, so it melted Y in place of Dy, and only the DFT relaxation tells the two apart. There Dy is trivalent, with its 4f electrons held in the core, so their levels are left out of the gap.", "check_against_measurements": "This method missed its check: for six elements, differences between mean shifts were 0.32 V off, where 0.25 was allowed and predicting no change gives 0.44. That supports a large change's direction, and not its size. The other quantities are unchecked. Measured with Dy alone, in other stacks: about −0.25 V from a 1 nm cap, of which an unknown share reached the interface (Van Elshocht et al., Journal of Vacuum Science and Technology B 27, 209, 2009).", "limits": "There is no silicon channel, gate metal or fixed charge, and the layer was put at the interface by hand. The potentials have no explicit long-range electrostatics. PET-MAD's energies favour large dipoles more than r²SCAN's do, so it probably exaggerates differences between layers. The slab's free faces can set its gap. The melt's height is fixed by an assumed volume for each oxide, which the added thickness mostly repeats.", "note": "This is one small glass. Its step scatters from glass to glass by 0.6 to 1.2 V, depending on the layer, so only the mean of many is a prediction. A state's shares are as our DFT code divides it among the atoms, and another division would give other shares.", "caution": "Some of these results are doubtful; see the notes after them.", "zero_of_the_shifts": "The blank only adds HfO₂ to HfO₂, which should shift nothing, yet its vacuum step lies 0.26 ± 0.05 V from that of the stack with no layer, for an unknown cause. So the zero of these shifts is unsure by about that much, and those from the blank were mostly more negative than the measured ones.", "threshold_shift_of_all_cells_V": {"mean": -0.388, "standard_error": 0.078, "cells": 128, "mean_from_the_stack_with_no_layer": -0.124}, "r2SCAN": {"vacuum_step_hafnia_less_silica_eV": -2.106, "slab_gap_eV": 3.663, "highest_filled_state_shares": {"O": 0.94, "Si": 0.04, "Hf": 0.0, "Mg": 0.01, "Dy": 0.0}, "lowest_empty_state_shares": {"O": 0.39, "Si": 0.0, "Hf": 0.61, "Mg": 0.0, "Dy": 0.0}, "threshold_shift_V": 0.429, "largest_force_left_eV_per_angstrom": 0.12, "dopants": {"Dy": {"effective_coordination_number": 5.43, "oxygen_bond_angstrom": 2.274, "share_of_its_oxygens_on_Si": 0.7, "share_of_its_oxygens_on_Hf": 0.45}, "Mg": {"effective_coordination_number": 4.29, "oxygen_bond_angstrom": 2.018, "share_of_its_oxygens_on_Si": 0.88, "share_of_its_oxygens_on_Hf": 0.12}}, "Si_O_Si_bridges": 38, "oxygens_on_one_Si": 21, "O_O_bonds": 0}, "structure_from_the_learned_potentials": {"cell_angstrom": [10.5, 10.5, 28.0], "elements": "O O O O Si O O Si Si Si O O Si O O O O Si Si O O O O O Si Si O Si O O O O O Si Si Si O Si Si Si Si O O O O O O Si O O O O O O O O O O Si Si Si O O Si O O Si O O O Si O O O Hf O O Hf O O O Hf O O Hf O Hf Hf O O O O Hf Hf Hf O O O Hf Hf O O O O O O O Hf Hf Hf Hf O O Hf Hf O O O O Hf O O Hf Hf O Hf O Hf O O O Hf O O O O O O Hf O O O O O O O O O Mg Dy Dy O O Mg O O Mg Mg Dy O Dy O", "tags": "010010111110011101101110100110101000000001110010011010100001000001101110212112121222212221121112211222222211111112221111121121121212121222221211111111111111111111", "positions_angstrom": [[6.782, 2.084, 7.277], [8.741, 9.304, 10.271], [2.41, 1.189, 8.074], [6.141, 0.869, 5.038], [2.173, 9.383, 14.144], [6.708, 7.78, 6.306], [5.067, 7.103, 12.006], [1.351, 3.564, 15.64], [10.103, 5.33, 9.586], [5.406, 7.336, 10.35], [3.012, 3.421, 12.395], [4.824, 8.987, 5.158], [7.979, 6.825, 6.724], [4.868, 1.745, 11.638], [4.914, 5.954, 9.681], [1.318, 10.414, 13.25], [10.348, 5.186, 7.959], [1.636, 0.682, 9.452], [8.529, 7.82, 9.667], [9.706, 1.882, 7.68], [9.316, 8.674, 13.503], [9.516, 7.364, 15.647], [9.772, 6.861, 10.095], [5.014, 4.557, 7.474], [6.365, 2.03, 12.382], [10.426, 5.354, 6.344], [1.465, 5.712, 5.892], [8.25, 4.104, 11.569], [1.942, 9.566, 9.227], [2.702, 5.34, 8.17], [8.739, 4.53, 10.075], [10.083, 3.88, 5.787], [9.476, 3.355, 12.371], [9.359, 0.531, 8.514], [7.016, 2.098, 5.664], [4.957, 0.007, 5.766], [5.346, 5.989, 5.216], [6.513, 0.741, 8.134], [1.21, 9.049, 7.798], [5.143, 7.518, 5.826], [9.977, 2.309, 6.133], [7.048, 7.367, 10.26], [2.461, 2.368, 15.791], [0.842, 4.8, 10.448], [9.336, 6.486, 5.848], [7.905, 10.429, 8.153], [2.679, 1.297, 10.588], [2.366, 6.455, 7.043], [0.948, 1.643, 5.798], [6.926, 3.192, 11.383], [6.095, 0.726, 9.671], [7.331, 5.355, 6.913], [0.24, 3.359, 14.528], [8.602, 1.874, 5.324], [3.878, 3.591, 9.792], [1.222, 7.476, 7.588], [6.362, 3.542, 5.264], [3.753, 7.246, 6.689], [2.174, 0.802, 6.478], [5.076, 8.5, 12.991], [5.979, 4.816, 6.194], [10.334, 9.829, 8.073], [5.356, 10.391, 7.363], [4.13, 4.898, 8.791], [1.809, 9.721, 6.45], [6.172, 7.932, 14.066], [3.607, 2.644, 11.093], [3.577, 0.885, 5.658], [0.036, 0.995, 9.805], [4.692, 8.603, 9.783], [10.272, 7.506, 14.176], [8.545, 7.534, 8.044], [7.72, 5.662, 21.136], [2.405, 4.841, 15.296], [2.468, 6.781, 21.433], [2.55, 6.967, 19.315], [9.45, 7.331, 19.055], [9.47, 1.529, 21.434], [0.39, 9.884, 17.768], [7.718, 8.188, 20.944], [6.445, 4.441, 18.402], [4.218, 4.197, 22.533], [4.21, 2.94, 20.95], [5.969, 8.153, 22.896], [2.468, 1.532, 21.434], [7.44, 7.068, 17.178], [5.97, 6.779, 21.428], [4.218, 9.446, 22.531], [2.471, 5.347, 22.962], [9.421, 4.415, 18.763], [2.458, 4.276, 18.846], [0.715, 8.187, 20.946], [7.517, 8.204, 18.85], [2.276, 0.588, 17.208], [4.14, 2.913, 18.752], [5.972, 5.345, 22.956], [0.716, 2.938, 20.951], [8.08, 9.746, 17.686], [6.137, 0.502, 17.48], [5.97, 1.53, 21.432], [9.469, 2.902, 22.904], [2.466, 8.154, 22.902], [5.968, 0.094, 22.959], [2.47, 0.096, 22.96], [4.218, 0.415, 21.14], [7.718, 2.938, 20.948], [7.704, 1.878, 17.295], [9.449, 5.964, 17.184], [7.79, 3.13, 18.885], [0.634, 3.175, 18.813], [4.252, 8.092, 18.833], [5.941, 2.512, 13.848], [3.602, 8.848, 13.545], [0.718, 9.443, 22.531], [7.719, 9.442, 22.529], [9.47, 0.092, 22.961], [2.469, 10.022, 15.613], [5.773, 9.456, 18.743], [5.958, 6.992, 19.381], [9.424, 0.696, 17.165], [9.19, 0.28, 15.269], [7.719, 0.413, 21.142], [2.616, 5.572, 17.303], [6.032, 5.534, 16.789], [9.468, 8.151, 22.899], [0.948, 8.258, 18.755], [4.312, 6.788, 17.229], [7.72, 4.196, 22.529], [5.968, 1.926, 19.315], [9.468, 5.345, 22.958], [0.696, 4.355, 16.972], [0.719, 4.194, 22.535], [2.408, 1.779, 19.213], [5.968, 2.905, 22.9], [4.252, 1.324, 17.44], [0.719, 0.411, 21.141], [0.721, 5.66, 21.142], [2.468, 2.904, 22.906], [9.471, 6.779, 21.429], [4.21, 8.19, 20.946], [0.582, 1.868, 17.25], [4.218, 5.664, 21.141], [6.118, 10.188, 15.798], [0.955, 6.836, 17.356], [4.317, 4.138, 17.076], [5.543, 5.174, 14.918], [7.81, 5.21, 12.699], [5.569, 9.68, 12.058], [9.014, 4.498, 14.198], [4.235, 3.408, 14.746], [7.761, 8.885, 15.284], [9.503, 1.791, 19.295], [7.57, 0.899, 12.39], [7.138, 10.089, 10.969], [10.336, 6.002, 13.579], [2.765, 9.408, 18.435], [4.468, 10.38, 10.501], [6.244, 6.067, 13.318], [0.961, 4.414, 12.496], [8.249, 4.866, 16.064], [9.727, 0.371, 13.128], [1.298, 8.015, 14.345]]}, "structure_after_r2SCAN": {"cell_angstrom": [10.5, 10.5, 28.0], "elements": "O O O O Si O O Si Si Si O O Si O O O O Si Si O O O O O Si Si O Si O O O O O Si Si Si O Si Si Si Si O O O O O O Si O O O O O O O O O O Si Si Si O O Si O O Si O O O Si O O O Hf O O Hf O O O Hf O O Hf O Hf Hf O O O O Hf Hf Hf O O O Hf Hf O O O O O O O Hf Hf Hf Hf O O Hf Hf O O O O Hf O O Hf Hf O Hf O Hf O O O Hf O O O O O O Hf O O O O O O O O O Mg Dy Dy O O Mg O O Mg Mg Dy O Dy O", "tags": "010010111110011101101110100110101000000001110010011010100001000001101110212112121222212221121112211222222211111112221111121121121212121222221211111111111111111111", "positions_angstrom": [[6.782, 2.084, 7.277], [8.825, 9.364, 10.291], [2.41, 1.189, 8.074], [6.141, 0.869, 5.038], [2.029, 9.295, 13.761], [6.708, 7.78, 6.306], [4.94, 7.107, 11.795], [1.188, 3.4, 15.378], [10.085, 5.348, 9.556], [5.345, 7.387, 10.189], [3.01, 3.427, 12.297], [4.824, 8.987, 5.158], [7.979, 6.825, 6.724], [4.838, 1.738, 11.606], [5.032, 5.939, 9.584], [1.301, 10.221, 12.676], [10.348, 5.186, 7.959], [1.619, 0.686, 9.437], [8.56, 7.87, 9.651], [9.706, 1.882, 7.68], [9.203, 8.507, 13.026], [9.422, 7.394, 15.261], [9.743, 6.875, 10.111], [5.014, 4.557, 7.474], [6.41, 1.954, 12.194], [10.426, 5.354, 6.344], [1.465, 5.712, 5.892], [8.213, 3.995, 11.319], [1.933, 9.573, 9.235], [2.702, 5.34, 8.17], [8.682, 4.56, 9.878], [10.083, 3.88, 5.787], [9.436, 3.246, 12.086], [9.359, 0.531, 8.514], [7.016, 2.098, 5.664], [4.957, 0.007, 5.766], [5.346, 5.989, 5.216], [6.513, 0.741, 8.134], [1.21, 9.049, 7.798], [5.143, 7.518, 5.826], [9.977, 2.309, 6.133], [7.002, 7.645, 10.236], [2.476, 2.348, 15.314], [0.812, 4.815, 10.412], [9.336, 6.486, 5.848], [7.905, 10.429, 8.153], [2.663, 1.312, 10.541], [2.366, 6.455, 7.043], [0.948, 1.643, 5.798], [6.96, 3.006, 11.065], [6.026, 0.689, 9.64], [7.331, 5.355, 6.913], [0.017, 3.246, 14.318], [8.602, 1.874, 5.324], [3.896, 3.591, 9.758], [1.222, 7.476, 7.588], [6.362, 3.542, 5.264], [3.753, 7.246, 6.689], [2.174, 0.802, 6.478], [4.958, 8.463, 12.82], [5.979, 4.816, 6.194], [10.334, 9.829, 8.073], [5.356, 10.391, 7.363], [4.13, 4.898, 8.791], [1.809, 9.721, 6.45], [6.143, 7.911, 13.785], [3.61, 2.627, 11.026], [3.577, 0.885, 5.658], [0.013, 0.971, 9.839], [4.6, 8.582, 9.524], [10.149, 7.404, 13.783], [8.545, 7.534, 8.044], [7.743, 5.81, 20.583], [2.215, 4.73, 14.828], [2.491, 6.929, 20.879], [2.55, 7.125, 18.805], [9.457, 7.464, 18.502], [9.493, 1.677, 20.88], [0.403, 10.151, 17.375], [7.741, 8.336, 20.39], [6.157, 4.409, 18.026], [4.241, 4.345, 21.979], [4.233, 3.089, 20.396], [5.991, 8.302, 22.342], [2.491, 1.68, 20.881], [7.348, 7.222, 16.665], [5.993, 6.928, 20.874], [4.24, 9.594, 21.977], [2.494, 5.495, 22.409], [9.386, 4.581, 18.404], [2.477, 4.406, 18.274], [0.738, 8.335, 20.393], [7.5, 8.36, 18.291], [2.287, 0.724, 16.727], [4.24, 3.088, 18.193], [5.994, 5.494, 22.403], [0.739, 3.086, 20.398], [8.108, 9.892, 17.114], [6.168, 0.625, 16.921], [5.992, 1.678, 20.879], [9.492, 3.05, 22.351], [2.489, 8.302, 22.349], [5.991, 0.242, 22.406], [2.492, 0.244, 22.407], [4.241, 0.563, 20.587], [7.741, 3.086, 20.395], [7.749, 2.009, 16.704], [9.481, 6.076, 16.813], [7.783, 3.277, 18.294], [0.626, 3.332, 18.348], [4.258, 8.176, 18.273], [6.142, 2.597, 13.641], [3.508, 8.697, 13.434], [0.741, 9.591, 21.978], [7.742, 9.59, 21.976], [9.492, 0.24, 22.407], [2.201, 10.067, 15.175], [5.776, 9.557, 18.153], [5.97, 7.102, 18.836], [9.444, 0.813, 16.499], [9.276, 0.221, 14.68], [7.742, 0.561, 20.589], [2.578, 5.642, 16.678], [6.017, 5.596, 16.344], [9.491, 8.299, 22.345], [0.992, 8.428, 18.211], [4.269, 6.87, 16.698], [7.743, 4.344, 21.976], [6.043, 1.972, 18.779], [9.49, 5.493, 22.405], [0.589, 4.527, 16.566], [0.742, 4.342, 21.982], [2.393, 1.915, 18.668], [5.99, 3.053, 22.347], [4.297, 1.467, 16.919], [0.742, 0.559, 20.588], [0.744, 5.808, 20.589], [2.49, 3.053, 22.352], [9.493, 6.927, 20.876], [4.233, 8.338, 20.393], [0.577, 2.138, 16.63], [4.24, 5.812, 20.588], [6.099, 10.303, 15.25], [0.972, 6.995, 16.838], [4.259, 4.235, 16.493], [5.496, 5.224, 14.503], [7.707, 5.075, 12.432], [5.356, 9.659, 11.869], [8.799, 4.296, 13.98], [4.22, 3.405, 14.305], [7.753, 8.965, 14.832], [9.513, 1.959, 18.742], [7.497, 0.724, 12.178], [6.981, 9.89, 10.817], [10.163, 5.86, 13.347], [2.799, 9.511, 17.867], [4.331, 10.336, 10.302], [6.24, 6.098, 12.963], [0.901, 4.302, 12.442], [8.088, 4.86, 15.908], [9.699, 0.07, 12.336], [1.17, 7.918, 13.941]]}, "notes_on_the_results": {"known_limit": "Where our DFT code holds a lanthanide's 4f shell in the core, it uses pslibrary's PAW files with an added f projector. That projector was set by agreement with VASP, so a repeat in VASP isn't wholly independent. "}, "run_times": ["melt and quench of 2 cells with the learned potential PET-MAD, 64 runs (162 atoms): 2,444 to 7,464 s each on 4 vCPUs (AMD EPYC, Intel Xeon).", "r²SCAN relaxation in our DFT code, 128 runs (162 atoms): 111 to 1,557 s each on 16 vCPUs (AMD EPYC, Intel Xeon).", "HSE06 single point in our DFT code, 4 runs (162 atoms): 434 to 1,188 s each on 16 vCPUs (AMD EPYC, Intel Xeon)."]}